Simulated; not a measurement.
{"material": "GaN with Be on 12.5% of the cation sites and compensating vacancies on 4.17% of the N sites, stress-free", "series": ["Wurtzites with 6 Be on cation sites and 2 anion vacancies, in a cell of 48 formula units, stress-free: the host changes", "GaN with 6 X on cation sites and 2 anion vacancies, in a cell of 48 formula units, stress-free: the element X changes", "GaN with 3n Be on cation sites and n anion vacancies, in a cell of 48 formula units, stress-free: the number n changes"], "method": "Plane-wave PAW DFT in our DFT code, with static nuclei, in a neutral periodic cell of 48 formula units, Ga42Be6N46. Structures were searched with the learned potential PET-MAD, which also proposed the steps, and relaxed on r²SCAN+rVV10's forces at the k-point (¼, ¼, ¼). Values in r²SCAN, PBEsol and LDA are each relaxed again in that functional, on its own lattice, and HSE06's are single points on the r²SCAN+rVV10 structures. Energies, gaps and charges are taken on four k-points that include Γ, after a search for lower electronic states, which also tries spin in the main method, and in the others if the gap is narrow. A gap is between the last filled and the first empty level there, a defect's included. The smooth cutoff is centred at 570 eV, or 510 eV in HSE06. The cell's size and c/a are free, and it keeps its hexagonal shape. The cations are in one fixed quasi-random arrangement. Coordinations are Hoppe's effective ones, with their weighted bond lengths. The dopants' and vacancies' sites aren't searched again in the reversed state, so it can differ in energy. Uniform reversal is a climbing elastic band on which the columns of atoms along c are held in step. The atoms are otherwise free. A barrier is its top over the starting state. That top wasn't tested for a second unstable direction, so a lower way may lie beside it. The polarisation is half the charge that a reversal moves along c, by Berry phases. Those phases, and the images' and the reversed state's energies, are at (¼, ¼, ¼). The steepest slope is the field along c at which the band's own path would run downhill throughout. Nothing is relaxed in a field, so it only estimates the intrinsic coercive field. Real films switch by nuclei and moving walls, at lower fields. The free path holds no atoms, and its barrier depends on the cell's size. It was searched with PET-MAD, on which its way between the saddles rests. The other methods have only the saddle that is highest in the main one.", "known_errors": ["The checks against measurements give mean differences, for r²SCAN+rVV10 unless another method is named. Our marks were set beforehand. A value's is in brackets, and changes between compositions or stresses have to be within 50% of their size, with 80% going the right way.", "The polarisation, against the remanent one of AlScN, AlBN, AlYN, AlGdN, GaScN and ZnMgO films: 7% off on 15 values (mark 10%); the changes are 37% off; 6 of 6 go the right way. This met our marks.", "The steepest slope of a uniform reversal's energy against its polarisation, in stress-free cells, against alloy films' coercive fields: 4.0 times as large on 9 values (mark 50%). This missed our marks. In clamped AlScN it's 6 times. Films switch by nuclei and moving walls.", "That slope's relative changes, against those of coercive fields: the changes are 39% off; 12 of 14 go the right way. This met our marks.", "Barriers have no measured values. Other dopants weren't checked, nor the effects of vacancies.", "VASP's r²SCAN+rVV10 differs by 1% on 6 barriers (of 228 meV per formula unit on average).", "In undoped crystals, on 24 barriers (of 409 meV per formula unit on average), the differences from the RPA are 3% for r²SCAN+rVV10, 4% for r²SCAN, 8% for PBEsol, 4% for LDA and 2% for HSE06.", "The free path is searched twice, the second time harder, and the lower sound one is kept. ", "Our DFT code warns that the Berry phases' mesh is coarse, but 2×2×4 k-points changed 7 polarisations by 0.2% at most.", "Another quasi-random arrangement of the dopants changed 12 uniform barriers by 4% on average, and 19 meV per formula unit at most."], "starting_state": {"r²SCAN+rVV10": {"a_A": 3.151, "c_A": 5.129, "c_over_a": 1.627, "mean_u": 0.3765, "least_and_most_buckling_of_a_column_A": [0.36, 0.8], "volume_per_cation_site_A3": 22.06, "by_element": {"Ga": {"coordination": 3.9, "bond_A": 1.937, "bader_charge_e": 1.65}, "Be": {"coordination": 3.2, "bond_A": 1.707, "bader_charge_e": 1.72}, "N": {"coordination": 3.8, "bond_A": 1.898, "bader_charge_e": -1.74}}}, "gap_eV": {"r²SCAN+rVV10": 1.46, "HSE06": 2.32}}, "uniform_reversal": {"by the layered hexagonal structure": {"motion": "Each buckled layer flattens, and buckles the other way.", "barrier_meV_per_formula_unit": {"r²SCAN+rVV10": 448.3, "r²SCAN": 452.8, "PBEsol": 428.0, "LDA": 444.4, "HSE06": 450.4}, "polarisation_uC_per_cm2": {"r²SCAN+rVV10": 129.2, "r²SCAN": 128.5, "PBEsol": 128.8, "LDA": 131.5}, "steepest_slope_as_a_field_there_and_back_MV_per_cm": {"r²SCAN+rVV10": [42.5, 39.6], "r²SCAN": [41.9, 37.7], "PBEsol": [41.7, 38.6], "LDA": [43.6, 40.2]}, "reversed_state's_energy_meV_per_formula_unit": {"r²SCAN+rVV10": 27.8, "r²SCAN": 28.2, "PBEsol": 25.7, "LDA": 26.7}, "r²SCAN+rVV10": {"anions'_mean_travel_against_the_cations_A": 1.261, "effective_charge_of_an_anion_over_that_travel_e": -2.94, "images": {"charge_switched_uC_per_cm2": [0.0, 5.3, 15.1, 32.8, 59.2, 92.5, 129.3, 163.9, 196.0, 223.0, 241.8, 252.5, 258.3], "energy_meV_per_formula_unit": [0.0, 19.8, 77.4, 173.9, 298.6, 406.9, 448.8, 412.5, 317.1, 201.2, 106.9, 48.5, 27.8], "largest_force_left_eV_per_A": 0.06}}, "top": {"r²SCAN+rVV10": {"a_A": 3.276, "c_A": 4.674, "c_over_a": 1.427, "mean_u": 0.5005, "least_and_most_buckling_of_a_column_A": [-0.03, 0.01], "volume_per_cation_site_A3": 21.72, "by_element": {"Ga": {"coordination": 3.6, "bond_A": 1.94, "bader_charge_e": 1.69}, "Be": {"coordination": 2.5, "bond_A": 1.666, "bader_charge_e": 1.73}, "N": {"coordination": 3.3, "bond_A": 1.885, "bader_charge_e": -1.77}}}, "gap_eV": {"r²SCAN+rVV10": 1.14, "HSE06": 1.91}}}}, "lowest_free_path_found": {"search": "PET-MAD relaxed 10 paths, towards 1 reversed state. The one that was kept, by its r²SCAN+rVV10 top, began as the route by the layered hexagonal structure, taken by single columns. It has 22 high summits in PET-MAD, of which r²SCAN+rVV10 refined 1.", "barrier_meV_per_formula_unit": {"r²SCAN+rVV10": 98.6, "r²SCAN": 93.8, "PBEsol": 93.5, "LDA": 99.8, "HSE06": 91.1}, "r²SCAN+rVV10": {"barrier_eV_per_cell": 4.73, "barrier_over_the_lowest_uniform_one": 0.22, "columns_at_the_top": {"under a fifth of the way": 10, "on their way": 1, "over four fifths of the way": 13}}, "top": {"r²SCAN+rVV10": {"a_A": 3.163, "c_A": 5.202, "c_over_a": 1.645, "mean_u": 0.5198, "least_and_most_buckling_of_a_column_A": [-0.8, 0.85], "volume_per_cation_site_A3": 22.53, "by_element": {"Ga": {"coordination": 3.9, "bond_A": 1.933, "bader_charge_e": 1.66}, "Be": {"coordination": 3.1, "bond_A": 1.711, "bader_charge_e": 1.73}, "N": {"coordination": 3.7, "bond_A": 1.895, "bader_charge_e": -1.74}}}, "gap_eV": {"r²SCAN+rVV10": 1.68, "HSE06": 2.54}}}, "changes": {"from": "GaN, stress-free", "the barrier to uniform reversal by the layered hexagonal structure, in meV per formula unit": {"r²SCAN+rVV10": -41.9, "r²SCAN": -42.6, "PBEsol": -40.1, "LDA": -42.6, "HSE06": -39.3, "methods_agree_on_the_sign": "yes"}, "the barrier on the lowest free path found, in meV per formula unit": {"r²SCAN+rVV10": -27.6, "r²SCAN": -26.2, "PBEsol": -25.0, "LDA": -26.8, "HSE06": -25.3, "methods_agree_on_the_sign": "yes"}, "the polarisation that reverses by the layered hexagonal structure, in μC/cm²": {"r²SCAN+rVV10": -5.0, "r²SCAN": -5.0, "PBEsol": -4.9, "LDA": -5.1, "methods_agree_on_the_sign": "yes"}}, "r²SCAN+rVV10_structure_at_the_top_by_the_layered_hexagonal_structure": {"cell_A": [[9.828, 0.0, 0.0], [0.0, 11.348, 0.0], [0.0, 0.0, 9.347]], "fractional_positions": {"Ga": "0.0012 0.9980 0.9705; 0.1695 0.2498 0.9589; 0.0025 0.1654 0.2227; 0.1612 0.4139 0.2268; 0.0059 0.9989 0.4687; 0.1739 0.2492 0.4817; 0.9957 0.1636 0.7180; 0.1525 0.4117 0.7142; 0.9970 0.4997 0.9702; 0.1710 0.7465 0.9608; 0.9959 0.6637 0.2215; 0.1688 0.9136 0.2242; 0.0053 0.5019 0.4698; 0.1691 0.7523 0.4738; 0.0018 0.6706 0.7159; 0.1704 0.9180 0.7133; 0.3335 0.9987 0.9687; 0.5000 0.2512 0.9798; 0.3305 0.1583 0.2288; 0.4812 0.4069 0.2279; 0.4963 0.2507 0.4642; 0.3374 0.1650 0.7136; 0.3336 0.5046 0.9979; 0.4947 0.7472 0.9596; 0.3357 0.6690 0.2497; 0.4960 0.9155 0.2258; 0.4980 0.7513 0.4763; 0.4958 0.9182 0.7130; 0.6649 0.9984 0.9719; 0.8334 0.2539 0.9824; 0.6699 0.1663 0.2231; 0.6603 0.9994 0.4681; 0.8329 0.2502 0.4606; 0.6658 0.1675 0.7193; 0.8300 0.4150 0.7050; 0.6669 0.5006 0.9502; 0.8308 0.7487 0.9710; 0.8332 0.9153 0.2224; 0.6585 0.5008 0.4858; 0.8302 0.7486 0.4668; 0.6588 0.6693 0.7182; 0.8316 0.9161 0.7167", "Be": "0.3338 0.9988 0.4706; 0.5428 0.3908 0.7202; 0.3336 0.5029 0.4445; 0.3316 0.6997 0.6817; 0.8683 0.3979 0.2388; 0.6632 0.7109 0.2181", "N": "0.0015 0.9980 0.2241; 0.1696 0.2518 0.2239; 0.0020 0.1694 0.4667; 0.1882 0.4253 0.5021; 0.9989 0.9982 0.7154; 0.1645 0.2447 0.7170; 0.0008 0.1677 0.9743; 0.1733 0.4213 0.9369; 0.9959 0.4908 0.2262; 0.1674 0.7467 0.2260; 0.9993 0.6686 0.4610; 0.1817 0.9230 0.4720; 0.9900 0.5029 0.7140; 0.1740 0.7474 0.7089; 0.0007 0.6657 0.9767; 0.1640 0.9121 0.9657; 0.3309 0.9969 0.1976; 0.4978 0.2414 0.2250; 0.3355 0.1539 0.4749; 0.4939 0.4246 0.4368; 0.3343 0.0018 0.7420; 0.4992 0.2615 0.7191; 0.3351 0.1704 0.9677; 0.5064 0.4214 0.0108; 0.3202 0.5016 0.2242; 0.5072 0.7443 0.2269; 0.3340 0.6533 0.4788; 0.4853 0.9221 0.4650; 0.4868 0.7507 0.7091; 0.3335 0.6610 0.9512; 0.5024 0.9121 0.9741; 0.6662 0.0000 0.2242; 0.8361 0.2558 0.2228; 0.6655 0.1688 0.4742; 0.8291 0.4205 0.4567; 0.6645 0.0003 0.7161; 0.8331 0.2518 0.7205; 0.6670 0.1675 0.9686; 0.8292 0.4207 0.9882; 0.8203 0.7448 0.2167; 0.6653 0.6650 0.4849; 0.8327 0.9164 0.4668; 0.6533 0.4902 0.7194; 0.8327 0.7492 0.7214; 0.6634 0.6653 0.9523; 0.8329 0.9167 0.9725"}}, "run_times": ["one route's r²SCAN+rVV10 relaxations and elastic bands in our DFT code, with starts and steps from PET-MAD (94 atoms): 1,571 s on 8 vCPUs (Intel Xeon).", "a search for paths with PET-MAD, and its r²SCAN+rVV10 saddles in our DFT code, 2 runs (94 atoms): 5,221 to 8,761 s each on 8 vCPUs (Intel Xeon).", "r²SCAN+rVV10 single points in our DFT code, with a search for lower electronic states and Bader charges (94 atoms): 517 s on 8 vCPUs (AMD EPYC).", "the phases, bands and saddle relaxed again in r²SCAN, in our DFT code, with steps from PET-MAD (94 atoms): 949 s on 8 vCPUs (AMD EPYC).", "r²SCAN single points in our DFT code, with a search for lower electronic states (94 atoms): 105 s on 8 vCPUs (AMD EPYC).", "the phases, bands and saddle relaxed again in PBEsol, in our DFT code, with steps from PET-MAD (94 atoms): 1,154 s on 8 vCPUs (Intel Xeon).", "PBEsol single points in our DFT code, with a search for lower electronic states (94 atoms): 120 s on 8 vCPUs (Intel Xeon).", "the phases, bands and saddle relaxed again in LDA, in our DFT code, with steps from PET-MAD (94 atoms): 855 s on 8 vCPUs (Intel Xeon).", "LDA single points in our DFT code, with a search for lower electronic states (94 atoms): 137 s on 8 vCPUs (Intel Xeon).", "HSE06 single points in our DFT code, with a search for lower electronic states (94 atoms): 5,087 s on 16 vCPUs (Intel Xeon).", "r²SCAN+rVV10 single points in our DFT code, with a search for lower electronic states and Berry phases (94 atoms): 178 s on 8 vCPUs (AMD EPYC).", "r²SCAN single points in our DFT code, with a search for lower electronic states and Berry phases (94 atoms): 353 s on 8 vCPUs (Intel Xeon).", "PBEsol single points in our DFT code, with a search for lower electronic states and Berry phases (94 atoms): 121 s on 8 vCPUs (AMD EPYC).", "LDA single points in our DFT code, with a search for lower electronic states and Berry phases (94 atoms): 204 s on 8 vCPUs (Intel Xeon)."]}